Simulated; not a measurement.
{"subject": "A step of wet etching: the Si–N bond of SiF₃–N(CH₃)SiH₃, attacked in water by F⁻, with 3 further water molecules", "context": "The cluster is a free molecule that stands for one site of SiCN, with no lattice to hold it. The etchant is met in ammonium fluoride and buffered HF. Clusters and etchants are crossed systematically, so this needn't be a workable etch, and one step's rate isn't a film's etch rate.", "cluster_smiles": "C[N:2]([SiH3])[Si:1](F)(F)F", "etchant_smiles": "[F-:3]", "numbered_atoms": "1 is the centre, 2 leaves it, and 3 or an atom like it attacks. Protons on N, O, S and halogens are free to move, so the names are of the starting forms.", "total_charge": -1, "method": {"search": "A learned potential (OrbMol-v2), with a correction for the solvent that we fitted to DFT, searched at random for the complexes, intermediates and saddles, with protons passing directly or by way of the other molecules. It kept only paths on which the named etchant breaks the named bond, though a water may bind the centre too, and which leave the cluster's other bonds whole. So an attack by another of the molecules, on another bond or on a capping group may be faster. Most of that search ran on a quicker network that we taught to copy the potential, which then refined the lowest. All structures are closed shells, so no path by way of radicals, or of the solid's own electrons and holes, was searched.", "structures_and_vibrations": "B3LYP-D4 in PySCF, in a C-PCM continuum of water with SMD's radii (but at least 2 Å for metals), then converged the lowest candidates, followed each saddle downhill to both its ends by relaxations in short steps, and gave the vibrations, by differences of its forces. Its basis is def2-SVP on H to F, and def2-TZVP on heavier atoms without the main groups' f functions, with diffuse functions on N, chalcogens and halogens. Every structure, vibration and energy here is from DFT or beyond. ", "energies": "Final energies are single points by PySCF, in the def2-TZVPD basis with density fitting, in SMD's continuum of water at 25 °C, with SMD18's radii for Br and I and at least 2 Å for each metal. Elements past Kr have def2's scalar-relativistic core potentials, and there is no other relativity, no spin–orbit coupling and no counterpoise correction. The second continuum is C-PCM, with 1.2 times the van der Waals radii (1.32 Å for H, and at least 2.4 Å for metals) and no surface tensions. The values in a vacuum are on the same structures. There most ions with two or more negative charges don't bind their last electrons, which only the basis holds in. CCSD(T) is a composite estimate of its basis limit in a vacuum, with ωB97M-V's solvation energy added: Hartree–Fock in quadruple zeta, MP2's correlation extrapolated from triple and quadruple zeta (both by PySCF), and Psi4's DLPNO-CCSD(T) less its local MP2 in triple zeta, with its normal cut-offs, but for a tight one on pairs and looser ones on triples. The bases are jun-cc-pV(n+d)Z for H, B to F and Al to Cl, cc-pwCVnZ for the d block, and aug-cc-pwCVnZ less its highest diffuse shell for the heavier p block, with core potentials from Cu on. The d block's outer cores and the heavier p block's d shells are correlated, and other cores are frozen. On 14 small reactions of ours, the local approximation was 0.014 eV (0.6% of their mean size) from canonical CCSD(T) on average, and at most 0.04 eV (3%), and bound every complex a little too weakly.", "charges_and_bond_orders": "Charges, Wiberg's bond orders (both in intrinsic atomic orbitals) and frontier levels are ωB97M-V's in SMD. Atoms are numbered by their lines in that point's own structure, and angles are in degrees.", "free_energies": "A free energy adds to each method's energy the zero-point and thermal terms of a rigid rotor and harmonic oscillator, with Grimme's free-rotor entropy for soft modes, at 1 mol/L. Each state is the lowest arrangement that was found for it, with no symmetry number or entropy of conformers, so values are for one bond. Changes of conformer and of hydrogen bonds, the moves of protons away from an intermediate's centre or within the reactants' and products' complexes, and a metal's uptake of water are all taken to be fast.", "barriers_and_rates": "The barrier is the largest rise in free energy along the path, from the separate reactants, their complex, or any intermediate that is reached before that rise's top. B3LYP-D4, with estimated thermal terms, judges which minima off the path are so reached. But where such a minimum seemed deep enough to raise the barrier, and its way in lay within about 30 kJ/mol of that top, ωB97M-V at 25 °C settles it for all methods. Every method's barrier is along the path that is lowest by ωB97M-V, which needn't be its own lowest. Rates are Eyring's, with no tunnelling or recrossing. The continuum is that of pure water at 25 °C at every temperature, which is a rough stand-in for a hot or concentrated bath, and its own entropy is counted in the energy. Bringing molecules together costs a gas's entropy here, so a barrier from the separate reactants probably grows too fast with temperature, by roughly 15 kJ/mol in 100 K, and these rates give no reliable activation energy."}, "known_errors": "These calculations missed their check against measurements, in every method. On 31 measured rates of molecules in water, ωB97M-V's barriers are 13 kJ/mol (17%) off on average, which is over a hundredfold in rate. It orders 49 of 53 clearly different pairs of molecules' rates rightly, but its differences are about as far off as the measured ones are large. Against 19 etch rates of Si, Ge and their compounds, each taken as one site's barrier, it's 27 kJ/mol (30%) off, and orders only 16 of 21 clear pairs rightly, so it doesn't predict selectivities. Its 22 activation energies are 30 kJ/mol (51%) too low on average. No molecule tested an oxidation, fluoride's attack on Si, or any bond of Si or Ge but Si–O, and nothing tested HfO₂, ZrO₂, a low-k film or any III–V compound but AlN. For Si–N bonds, ωB97M-V's barriers are 38 kJ/mol (40%) too low on average against six etch rates of silicon nitride, and they wrongly make it faster than silica in dilute HF. In our own tests, three new searches in place of the one, with an earlier and less thorough way of following them up, moved 102 barriers by 4 kJ/mol (6%) on average, 13 of them by over 10, and by at most 26. Converging and vibrating the structures again in a triple-zeta basis on every atom moved 21 smaller cases' barriers by 1.2 kJ/mol (1.4%) on average, and by at most 4. The forces leave out the grid's response. Adding it, on a finer grid, moved 34 structures' free energies by 0.3 kJ/mol on average (0.4% of a typical barrier), and by at most 3.", "separate_reactants": {"about": "The zero of every level is the cluster alone at 1 mol/L, and the etchant together with its waters at 1 mol/L, each in the continuum.", "cluster": {"centre": "Si4", "centre's_charge": 2.08, "centre's_neighbours": [{"atoms": "Si4–N2", "group": "N(C)(Si), which leaves", "length_ang": 1.668, "bond_order": 0.84, "charge": -1.05, "hydrogen_bonds_accepted": 0}, {"atoms": "Si4–F5", "group": "F", "length_ang": 1.59, "bond_order": 0.66, "charge": -0.57, "hydrogen_bonds_accepted": 0, "angle_from_the_leaving_atom": 112}, {"atoms": "Si4–F6", "group": "F", "length_ang": 1.596, "bond_order": 0.65, "charge": -0.57, "hydrogen_bonds_accepted": 0, "angle_from_the_leaving_atom": 114}, {"atoms": "Si4–F7", "group": "F", "length_ang": 1.596, "bond_order": 0.65, "charge": -0.57, "hydrogen_bonds_accepted": 0, "angle_from_the_leaving_atom": 114}], "highest_filled_eV": -10.039, "lowest_empty_eV": 0.793, "imaginary_modes_counted_as_real_per_cm": ["41i"]}, "etchant_with_its_waters": {"molecules": "F⁻ + 3 H₂O", "highest_filled_eV": -11.043, "imaginary_modes_counted_as_real_per_cm": ["44i"]}}, "mechanism": "associative: the centre takes a new group, and the bond breaks afterwards", "lowest_path_found": [{"point": "the reactants' complex", "molecules": "Si₂CH₆NF₃ + F⁻ + 3 H₂O", "free_energy_at_25_C_kJ_per_mol": {"ωB97M-V": 34.9, "PBE0-D3(BJ)": 38.4, "r²SCAN-D4": 33.2, "LC-ωPBE-D3(BJ)": 39.3, "CCSD(T)": 39.9, "ωB97M-V in C-PCM": 39.2}, "energy_without_thermal_terms_by_ωB97M-V_kJ_per_mol": -25.9, "centre": "Si4", "centre's_charge": 2.06, "centre's_neighbours": [{"atoms": "Si4–N2", "group": "N(C)(Si), which leaves", "length_ang": 1.668, "bond_order": 0.84, "charge": -1.05, "hydrogen_bonds_accepted": 0}, {"atoms": "Si4–F5", "group": "F", "length_ang": 1.589, "bond_order": 0.66, "charge": -0.56, "hydrogen_bonds_accepted": 0, "angle_from_the_leaving_atom": 113}, {"atoms": "Si4–F6", "group": "F", "length_ang": 1.598, "bond_order": 0.64, "charge": -0.56, "hydrogen_bonds_accepted": 0, "angle_from_the_leaving_atom": 116}, {"atoms": "Si4–F7", "group": "F", "length_ang": 1.601, "bond_order": 0.64, "charge": -0.57, "hydrogen_bonds_accepted": 0, "angle_from_the_leaving_atom": 112}]}, {"point": "held point 1", "what": "No lower saddle was found for this part, in which Si4–F8 forms. In its place this is the structure relaxed with Si4–F8 held apart, from which DFT falls to the bonded side when it's let go.", "force_left_on_that_bond_eV_per_ang": 0.05, "free_energy_at_25_C_kJ_per_mol": {"ωB97M-V": 31.5, "PBE0-D3(BJ)": 35.3, "r²SCAN-D4": 28.9, "LC-ωPBE-D3(BJ)": 34.5, "CCSD(T)": 35.4, "ωB97M-V in C-PCM": 38.9}, "energy_without_thermal_terms_by_ωB97M-V_kJ_per_mol": -28.3, "note": "By ωB97M-V, with the thermal terms, it lies under a neighbouring minimum, and so is no barrier from that side.", "centre": "Si4", "centre's_charge": 2.06, "centre's_neighbours": [{"atoms": "Si4–N2", "group": "N(C)(Si), which leaves", "length_ang": 1.668, "bond_order": 0.84, "charge": -1.05, "hydrogen_bonds_accepted": 0}, {"atoms": "Si4–F5", "group": "F", "length_ang": 1.59, "bond_order": 0.66, "charge": -0.56, "hydrogen_bonds_accepted": 0, "angle_from_the_leaving_atom": 113}, {"atoms": "Si4–F6", "group": "F", "length_ang": 1.6, "bond_order": 0.64, "charge": -0.57, "hydrogen_bonds_accepted": 0, "angle_from_the_leaving_atom": 112}, {"atoms": "Si4–F7", "group": "F", "length_ang": 1.595, "bond_order": 0.65, "charge": -0.57, "hydrogen_bonds_accepted": 0, "angle_from_the_leaving_atom": 116}, {"atoms": "Si4–F8", "group": "F", "length_ang": 3.278, "bond_order": 0, "charge": -0.67, "hydrogen_bonds_accepted": 3, "angle_from_the_leaving_atom": 76}]}, {"point": "intermediate 1", "what": "an adduct", "molecules": "Si₂CH₆NF₄⁻ + 3 H₂O", "free_energy_at_25_C_kJ_per_mol": {"ωB97M-V": -21.7, "PBE0-D3(BJ)": -14.3, "r²SCAN-D4": -21.8, "LC-ωPBE-D3(BJ)": -14.3, "CCSD(T)": -17.2, "ωB97M-V in C-PCM": -25.1}, "energy_without_thermal_terms_by_ωB97M-V_kJ_per_mol": -97.0, "centre": "Si4", "centre's_charge": 1.99, "centre's_neighbours": [{"atoms": "Si4–N2", "group": "N(C)(Si), which leaves", "length_ang": 1.736, "bond_order": 0.74, "charge": -1.03, "hydrogen_bonds_accepted": 1}, {"atoms": "Si4–F5", "group": "F", "length_ang": 1.642, "bond_order": 0.59, "charge": -0.6, "hydrogen_bonds_accepted": 0, "angle_from_the_leaving_atom": 123}, {"atoms": "Si4–F6", "group": "F", "length_ang": 1.708, "bond_order": 0.49, "charge": -0.63, "hydrogen_bonds_accepted": 0, "angle_from_the_leaving_atom": 90}, {"atoms": "Si4–F7", "group": "F", "length_ang": 1.709, "bond_order": 0.49, "charge": -0.61, "hydrogen_bonds_accepted": 1, "angle_from_the_leaving_atom": 94}, {"atoms": "Si4–F8", "group": "F", "length_ang": 1.641, "bond_order": 0.59, "charge": -0.6, "hydrogen_bonds_accepted": 0, "angle_from_the_leaving_atom": 123}]}, {"point": "saddle 1", "what": "Between the two ends of its descents, Si4–O10 forms.", "unstable_mode_per_cm": "90i", "that_mode_mostly_changes": ["Si4–O10"], "free_energy_at_25_C_kJ_per_mol": {"ωB97M-V": 8.5, "PBE0-D3(BJ)": 21.9, "r²SCAN-D4": 9.6, "LC-ωPBE-D3(BJ)": 20.7, "CCSD(T)": 17.7, "ωB97M-V in C-PCM": 2.9}, "energy_without_thermal_terms_by_ωB97M-V_kJ_per_mol": -69.6, "centre": "Si4", "centre's_charge": 1.96, "centre's_neighbours": [{"atoms": "Si4–N2", "group": "N(C)(Si), which leaves", "length_ang": 1.758, "bond_order": 0.7, "charge": -1.02, "hydrogen_bonds_accepted": 0}, {"atoms": "Si4–F5", "group": "F", "length_ang": 1.695, "bond_order": 0.53, "charge": -0.59, "hydrogen_bonds_accepted": 1, "angle_from_the_leaving_atom": 156}, {"atoms": "Si4–F6", "group": "F", "length_ang": 1.701, "bond_order": 0.49, "charge": -0.62, "hydrogen_bonds_accepted": 0, "angle_from_the_leaving_atom": 89}, {"atoms": "Si4–F7", "group": "F", "length_ang": 1.678, "bond_order": 0.53, "charge": -0.63, "hydrogen_bonds_accepted": 0, "angle_from_the_leaving_atom": 94}, {"atoms": "Si4–F8", "group": "F", "length_ang": 1.653, "bond_order": 0.56, "charge": -0.62, "hydrogen_bonds_accepted": 0, "angle_from_the_leaving_atom": 106}, {"atoms": "Si4–O10", "group": "OH₂", "length_ang": 2.608, "bond_order": 0.12, "charge": -0.78, "hydrogen_bonds_accepted": 0, "angle_from_the_leaving_atom": 81}]}, {"point": "intermediate 2", "what": "an adduct", "molecules": "Si₂CH₈NOF₄⁻ + 2 H₂O", "free_energy_at_25_C_kJ_per_mol": {"ωB97M-V": 3.8, "PBE0-D3(BJ)": 17.2, "r²SCAN-D4": 3.7, "LC-ωPBE-D3(BJ)": 13.0, "CCSD(T)": 17.0, "ωB97M-V in C-PCM": -0.5}, "energy_without_thermal_terms_by_ωB97M-V_kJ_per_mol": -79.8, "centre": "Si4", "centre's_charge": 1.93, "centre's_neighbours": [{"atoms": "Si4–N2", "group": "N(C)(Si), which leaves", "length_ang": 1.79, "bond_order": 0.63, "charge": -1.03, "hydrogen_bonds_accepted": 0}, {"atoms": "Si4–F5", "group": "F", "length_ang": 1.707, "bond_order": 0.52, "charge": -0.65, "hydrogen_bonds_accepted": 0, "angle_from_the_leaving_atom": 171}, {"atoms": "Si4–F6", "group": "F", "length_ang": 1.691, "bond_order": 0.52, "charge": -0.64, "hydrogen_bonds_accepted": 0, "angle_from_the_leaving_atom": 98}, {"atoms": "Si4–F7", "group": "F", "length_ang": 1.708, "bond_order": 0.48, "charge": -0.63, "hydrogen_bonds_accepted": 0, "angle_from_the_leaving_atom": 90}, {"atoms": "Si4–F8", "group": "F", "length_ang": 1.722, "bond_order": 0.48, "charge": -0.61, "hydrogen_bonds_accepted": 1, "angle_from_the_leaving_atom": 93}, {"atoms": "Si4–O9", "group": "OH₂", "length_ang": 1.992, "bond_order": 0.34, "charge": -0.7, "hydrogen_bonds_accepted": 0, "angle_from_the_leaving_atom": 89}]}, {"point": "saddle 2", "what": "Between the two ends of its descents, H20 moves from O10 to N2 and H22 moves from O11 to O10.", "unstable_mode_per_cm": "1113i", "that_mode_mostly_changes": ["N2–H20", "O10–H20"], "free_energy_at_25_C_kJ_per_mol": {"ωB97M-V": 14.7, "PBE0-D3(BJ)": 19.1, "r²SCAN-D4": -0.3, "LC-ωPBE-D3(BJ)": 17.6, "CCSD(T)": 27.6, "ωB97M-V in C-PCM": 11.0}, "energy_without_thermal_terms_by_ωB97M-V_kJ_per_mol": -61.4, "centre": "Si4", "centre's_charge": 1.94, "centre's_neighbours": [{"atoms": "Si4–N2", "group": "N(C)(Si), which leaves", "length_ang": 1.904, "bond_order": 0.51, "charge": -0.91, "hydrogen_bonds_accepted": 1}, {"atoms": "Si4–F5", "group": "F", "length_ang": 1.721, "bond_order": 0.47, "charge": -0.62, "hydrogen_bonds_accepted": 1, "angle_from_the_leaving_atom": 89}, {"atoms": "Si4–F6", "group": "F", "length_ang": 1.685, "bond_order": 0.51, "charge": -0.64, "hydrogen_bonds_accepted": 0, "angle_from_the_leaving_atom": 91}, {"atoms": "Si4–F7", "group": "F", "length_ang": 1.684, "bond_order": 0.53, "charge": -0.64, "hydrogen_bonds_accepted": 0, "angle_from_the_leaving_atom": 93}, {"atoms": "Si4–F8", "group": "F", "length_ang": 1.694, "bond_order": 0.53, "charge": -0.65, "hydrogen_bonds_accepted": 0, "angle_from_the_leaving_atom": 175}, {"atoms": "Si4–O11", "group": "OH₂", "length_ang": 1.897, "bond_order": 0.41, "charge": -0.73, "hydrogen_bonds_accepted": 0, "angle_from_the_leaving_atom": 89}], "other_changing_bonds": [{"atoms": "N2–H20", "length_ang": 1.29, "bond_order": 0.42}, {"atoms": "O10–H20", "length_ang": 1.23, "bond_order": 0.42}, {"atoms": "O10–H22", "length_ang": 1.514, "bond_order": 0.21}, {"atoms": "O11–H22", "length_ang": 1.035, "bond_order": 0.63}]}, {"point": "intermediate 3", "what": "an adduct", "molecules": "Si₂CH₈NOF₄⁻ + 2 H₂O", "free_energy_at_25_C_kJ_per_mol": {"ωB97M-V": -56.9, "PBE0-D3(BJ)": -42.3, "r²SCAN-D4": -57.2, "LC-ωPBE-D3(BJ)": -50.2, "CCSD(T)": -46.9, "ωB97M-V in C-PCM": -54.7}, "energy_without_thermal_terms_by_ωB97M-V_kJ_per_mol": -148.7, "centre": "Si4", "centre's_charge": 1.95, "centre's_neighbours": [{"atoms": "Si4–N2", "group": "NH(C)(Si), which leaves", "length_ang": 2.027, "bond_order": 0.39, "charge": -0.78, "hydrogen_bonds_accepted": 0}, {"atoms": "Si4–F5", "group": "F", "length_ang": 1.691, "bond_order": 0.53, "charge": -0.64, "hydrogen_bonds_accepted": 0, "angle_from_the_leaving_atom": 176}, {"atoms": "Si4–F6", "group": "F", "length_ang": 1.696, "bond_order": 0.51, "charge": -0.65, "hydrogen_bonds_accepted": 0, "angle_from_the_leaving_atom": 90}, {"atoms": "Si4–F7", "group": "F", "length_ang": 1.712, "bond_order": 0.49, "charge": -0.63, "hydrogen_bonds_accepted": 0, "angle_from_the_leaving_atom": 86}, {"atoms": "Si4–F8", "group": "F", "length_ang": 1.713, "bond_order": 0.48, "charge": -0.63, "hydrogen_bonds_accepted": 1, "angle_from_the_leaving_atom": 86}, {"atoms": "Si4–O9", "group": "OH", "length_ang": 1.742, "bond_order": 0.58, "charge": -0.9, "hydrogen_bonds_accepted": 1, "angle_from_the_leaving_atom": 89}]}, {"point": "saddle 3", "what": "Between the two ends of its descents, Si4–N2 breaks.", "unstable_mode_per_cm": "57i", "that_mode_mostly_changes": ["N2–Si4"], "free_energy_at_25_C_kJ_per_mol": {"ωB97M-V": -37.3, "PBE0-D3(BJ)": -26.2, "r²SCAN-D4": -39.1, "LC-ωPBE-D3(BJ)": -27.1, "CCSD(T)": -31.1, "ωB97M-V in C-PCM": -40.8}, "energy_without_thermal_terms_by_ωB97M-V_kJ_per_mol": -114.8, "centre": "Si4", "centre's_charge": 2.03, "centre's_neighbours": [{"atoms": "Si4–N2", "group": "NH(C)(Si), which leaves", "length_ang": 3.178, "bond_order": 0.04, "charge": -0.85, "hydrogen_bonds_accepted": 0}, {"atoms": "Si4–F5", "group": "F", "length_ang": 1.691, "bond_order": 0.53, "charge": -0.64, "hydrogen_bonds_accepted": 0, "angle_from_the_leaving_atom": 87}, {"atoms": "Si4–F6", "group": "F", "length_ang": 1.635, "bond_order": 0.58, "charge": -0.61, "hydrogen_bonds_accepted": 0, "angle_from_the_leaving_atom": 177}, {"atoms": "Si4–F7", "group": "F", "length_ang": 1.646, "bond_order": 0.58, "charge": -0.6, "hydrogen_bonds_accepted": 0, "angle_from_the_leaving_atom": 71}, {"atoms": "Si4–F8", "group": "F", "length_ang": 1.693, "bond_order": 0.51, "charge": -0.62, "hydrogen_bonds_accepted": 1, "angle_from_the_leaving_atom": 85}, {"atoms": "Si4–O9", "group": "OH", "length_ang": 1.68, "bond_order": 0.68, "charge": -0.88, "hydrogen_bonds_accepted": 1, "angle_from_the_leaving_atom": 72}]}, {"point": "the products' complex", "molecules": "SiHOF₄⁻ + SiCH₇N + 2 H₂O", "free_energy_at_25_C_kJ_per_mol": {"ωB97M-V": -54.1, "PBE0-D3(BJ)": -50.4, "r²SCAN-D4": -60.0, "LC-ωPBE-D3(BJ)": -47.7, "CCSD(T)": -51.9, "ωB97M-V in C-PCM": -58.0}, "energy_without_thermal_terms_by_ωB97M-V_kJ_per_mol": -130.9, "centre": "Si4", "centre's_charge": 2.04, "centre's_neighbours": [{"atoms": "Si4–N2", "group": "NH(C)(Si), which leaves", "length_ang": 3.876, "bond_order": 0, "charge": -0.83, "hydrogen_bonds_accepted": 1}, {"atoms": "Si4–F5", "group": "F", "length_ang": 1.71, "bond_order": 0.49, "charge": -0.63, "hydrogen_bonds_accepted": 1}, {"atoms": "Si4–F6", "group": "F", "length_ang": 1.641, "bond_order": 0.59, "charge": -0.61, "hydrogen_bonds_accepted": 0}, {"atoms": "Si4–F7", "group": "F", "length_ang": 1.641, "bond_order": 0.59, "charge": -0.61, "hydrogen_bonds_accepted": 0}, {"atoms": "Si4–F8", "group": "F", "length_ang": 1.695, "bond_order": 0.52, "charge": -0.65, "hydrogen_bonds_accepted": 0}, {"atoms": "Si4–O10", "group": "OH", "length_ang": 1.65, "bond_order": 0.73, "charge": -0.91, "hydrogen_bonds_accepted": 1}]}], "barrier": {"at_25_C_kJ_per_mol": {"ωB97M-V": 36.4, "PBE0-D3(BJ)": 38.4, "r²SCAN-D4": 33.2, "LC-ωPBE-D3(BJ)": 39.3, "CCSD(T)": 44.8, "ωB97M-V in C-PCM": 39.2}, "range_over_the_methods_kJ_per_mol": 11.6, "that_range_as_percent_of_ωB97M-V's_barrier": 32, "by_ωB97M-V_it_runs": "from intermediate 1 to saddle 2", "its_parts_by_ωB97M-V_kJ_per_mol": {"energy_in_a_vacuum": 59.9, "the_continuum": -24.3, "zero_point_energy": -8.4, "thermal_enthalpy": -6.2, "minus_T_times_entropy": 15.4}, "the_same_rise_by_the_structures'_B3LYP-D4_kJ_per_mol": 39.4}, "rates": [{"celsius": 25, "barrier_by_ωB97M-V_kJ_per_mol": 36.4, "log10_of_the_rate_per_second_with_1_mol_per_L_of_etchant": {"ωB97M-V": 6.4, "PBE0-D3(BJ)": 6.1, "r²SCAN-D4": 7.0, "LC-ωPBE-D3(BJ)": 5.9, "CCSD(T)": 5.0, "ωB97M-V in C-PCM": 5.9}}, {"celsius": 80, "barrier_by_ωB97M-V_kJ_per_mol": 44.7, "log10_of_the_rate_per_second_with_1_mol_per_L_of_etchant": {"ωB97M-V": 6.3, "PBE0-D3(BJ)": 5.7, "r²SCAN-D4": 6.5, "LC-ωPBE-D3(BJ)": 5.6, "CCSD(T)": 5.5, "ωB97M-V in C-PCM": 5.6}}], "net_reaction": {"about": "That bond's reaction with the neutral reagent, between separate molecules in the continuum with no explicit water, each at 1 mol/L but for water, which is pure. Against eight measured equilibria, ωB97M-V's net reactions are 28 kJ/mol (109%) too favourable for the four in which HF replaces a borate's OH, and 6 (47%) off on average for the rest. Against the NBS tables (Wagman et al., J. Phys. Chem. Ref. Data 11, Suppl. 2, 1982), ωB97M-V in SMD hydrates a lone HF 14 kJ/mol (43%) too weakly, and a water 4 kJ/mol (16%) too strongly, which by itself makes the side with HF too high.", "smiles": "CN([SiH3])[Si](F)(F)F + F >> CN[SiH3] + F[Si](F)(F)F", "free_energy_at_25_C_kJ_per_mol": {"ωB97M-V": -46.4, "PBE0-D3(BJ)": -44.9, "r²SCAN-D4": -53.7, "LC-ωPBE-D3(BJ)": -40.8, "CCSD(T)": -49.1, "ωB97M-V in C-PCM": -47.5}, "energy_without_thermal_terms_by_ωB97M-V_kJ_per_mol": -39.8}, "other_saddles_or_held_points": {"about": "These are the structures' own B3LYP-D4 energies, with no thermal terms, above the reactants' complex. None is on the paths above.", "list": [{"between": ["an adduct", "an adduct"], "is_a_saddle": true, "energy_kJ_per_mol": -39.2, "changing_bonds_ang": ["Si–O 2.83"]}, {"between": ["an adduct", "an adduct"], "is_a_saddle": true, "energy_kJ_per_mol": -38.4, "changing_bonds_ang": ["Si–O 2.79"]}, {"between": ["intermediate 3", "an adduct"], "is_a_saddle": true, "energy_kJ_per_mol": -30.1, "changing_bonds_ang": ["Si–F 2.71"]}, {"between": ["an adduct", "an adduct"], "is_a_saddle": true, "energy_kJ_per_mol": -24.6, "changing_bonds_ang": ["N–H 1.35", "F–H 1.26", "O–H 1.18", "O–H 1.11"]}, {"between": ["an adduct", "an adduct"], "is_a_saddle": true, "energy_kJ_per_mol": -5.1, "changing_bonds_ang": ["Si–O 2.39", "F–H 1.08", "O–H 1.28"]}, {"between": ["the reactants' complex", "an adduct"], "is_a_saddle": true, "energy_kJ_per_mol": 1.4, "changing_bonds_ang": ["Si–O 2.68"]}, {"between": ["the reactants' complex", "an adduct"], "is_a_saddle": true, "energy_kJ_per_mol": 5.3, "changing_bonds_ang": ["Si–O 2.69"]}, {"between": ["intermediate 3", "intermediate 1"], "is_a_saddle": true, "energy_kJ_per_mol": 6.6, "changing_bonds_ang": ["N–H 1.40", "Si–O 1.99", "O–H 1.16"]}, {"between": ["an adduct", "an adduct"], "is_a_saddle": true, "energy_kJ_per_mol": 9.0, "changing_bonds_ang": ["Si–O 2.49"]}]}, "starts_in_the_search": 8850, "series": ["SiF₃ bound to N, in which what changes is the group that leaves", "SiF₃–N(CH₃)SiH₃ with each etchant"], "structures_ang": {"the separate cluster": ["C -1.353 0.656 0.181", "N -0.019 0.011 0.010", "Si -0.064 -1.635 -0.594", "Si 1.324 0.924 0.390", "F 2.676 0.118 0.168", "F 1.345 1.439 1.900", "F 1.455 2.268 -0.460", "H -1.980 0.064 0.866", "H -1.257 1.666 0.606", "H -1.867 0.746 -0.789", "H -0.738 -1.652 -1.915", "H -0.845 -2.475 0.345", "H 1.324 -2.130 -0.708"], "the reactants' complex": ["C 0.783 0.097 -1.733", "N -0.087 0.990 -0.917", "Si -1.810 0.715 -1.086", "Si 0.656 2.104 0.076", "F -0.360 3.123 0.751", "F 1.579 1.513 1.239", "F 1.695 3.015 -0.733", "F 0.010 -1.793 1.662", "O -1.174 0.472 2.108", "O 2.528 -1.404 1.196", "O -0.796 -3.308 -0.274", "H 0.558 0.214 -2.804", "H 1.847 0.335 -1.585", "H 0.634 -0.956 -1.448", "H -2.191 -0.617 -0.562", "H -2.548 1.787 -0.388", "H -2.123 0.740 -2.537", "H -0.742 0.841 2.891", "H -0.712 -0.399 1.950", "H 2.617 -0.441 1.141", "H 1.556 -1.548 1.376", "H -1.416 -2.774 -0.791", "H -0.503 -2.705 0.467"], "held point 1": ["C 2.388 -1.193 -0.650", "N 1.005 -0.703 -0.906", "Si 0.890 1.002 -1.301", "Si -0.250 -1.788 -0.738", "F -1.626 -1.232 -1.308", "F 0.034 -3.147 -1.532", "F -0.536 -2.313 0.742", "F -1.150 0.787 1.080", "O -1.577 3.308 0.690", "O -3.451 -0.390 1.198", "O 0.811 0.146 2.638", "H 2.837 -0.667 0.209", "H 2.397 -2.269 -0.423", "H 3.024 -1.031 -1.534", "H 1.337 1.840 -0.166", "H -0.486 1.328 -1.720", "H 1.826 1.245 -2.430", "H -1.565 3.440 -0.268", "H -1.401 2.332 0.814", "H -2.556 0.050 1.142", "H -3.520 -0.903 0.381", "H 1.502 -0.225 2.070", "H 0.068 0.381 2.013"], "intermediate 1": ["C 0.648 0.605 -1.331", "N 1.005 -0.578 -0.515", "Si 1.442 -2.046 -1.371", "Si 1.428 -0.441 1.163", "F 0.332 -0.626 2.371", "F 1.740 -2.119 1.222", "F 1.145 1.244 1.218", "F 2.964 -0.163 1.671", "O -1.227 2.521 1.638", "O -1.954 -1.309 -0.177", "O -3.097 1.211 0.116", "H 1.498 1.294 -1.460", "H -0.178 1.166 -0.874", "H 0.319 0.288 -2.330", "H 0.627 -3.221 -0.980", "H 1.165 -1.778 -2.807", "H 2.880 -2.401 -1.263", "H -1.429 2.454 2.584", "H -0.375 2.047 1.527", "H -0.998 -1.125 -0.237", "H -2.365 -0.418 -0.095", "H -3.132 1.685 -0.729", "H -2.437 1.710 0.659"], "saddle 1": ["C 0.975 1.227 -1.786", "N 1.402 0.105 -0.939", "Si 2.362 -1.154 -1.635", "Si 0.960 0.019 0.760", "F 0.051 -0.474 2.102", "F 1.676 -1.522 0.830", "F -0.053 1.354 0.672", "F 2.165 0.786 1.594", "O -3.409 0.034 0.617", "O -1.094 -1.223 -0.261", "O -2.210 0.773 2.978", "H 1.277 2.200 -1.366", "H -0.120 1.251 -1.922", "H 1.427 1.149 -2.786", "H 1.694 -2.482 -1.730", "H 2.655 -0.739 -3.037", "H 3.681 -1.370 -0.980", "H -3.606 0.839 0.115", "H -3.071 0.353 1.489", "H -0.958 -0.993 -1.191", "H -1.930 -0.764 -0.005", "H -1.354 0.360 2.735", "H -2.522 0.272 3.747"], "intermediate 2": ["C -1.707 -0.261 -0.439", "N -0.800 -0.297 0.712", "Si -1.241 0.543 2.142", "Si 0.609 -1.401 0.718", "F 2.102 -2.229 0.746", "F -0.244 -2.858 0.822", "F 0.734 -1.228 2.413", "F 0.663 -1.499 -1.000", "O 1.802 0.188 0.581", "O 0.985 2.157 -0.993", "O 1.019 0.294 -2.985", "H -2.620 0.309 -0.205", "H -2.031 -1.272 -0.743", "H -1.250 0.214 -1.323", "H -2.341 1.487 1.784", "H -0.153 1.370 2.729", "H -1.782 -0.291 3.259", "H 0.923 1.606 -1.813", "H 2.691 -0.028 0.258", "H 0.070 2.399 -0.782", "H 0.255 0.259 -3.580", "H 0.856 -0.410 -2.318", "H 1.461 0.948 0.019"], "saddle 2": ["C -1.677 1.241 1.181", "N -0.539 0.618 0.452", "Si 0.544 1.851 -0.209", "Si -0.998 -0.808 -0.723", "F 0.050 -0.133 -1.909", "F -1.896 -1.548 0.496", "F -2.327 0.022 -1.340", "F -1.273 -2.117 -1.763", "O 2.442 -1.551 -1.911", "O 0.877 -0.609 2.124", "O 0.488 -1.786 -0.064", "H -2.309 1.851 0.517", "H -1.304 1.887 1.991", "H -2.306 0.460 1.627", "H 1.862 1.278 -0.550", "H 0.751 2.845 0.878", "H -0.041 2.579 -1.360", "H 3.247 -1.101 -1.609", "H 1.880 -0.843 -2.274", "H 0.157 0.056 1.382", "H 0.318 -0.958 2.833", "H 0.764 -1.467 0.881", "H 1.290 -1.766 -0.652"], "intermediate 3": ["C -0.632 -1.689 -0.585", "N -0.672 -0.304 -0.035", "Si -2.363 0.325 0.026", "Si 0.389 0.009 1.663", "F 1.193 0.359 3.109", "F 0.194 -1.622 2.084", "F -1.117 0.364 2.396", "F 0.490 1.639 1.146", "O 1.851 -0.332 0.778", "O 2.272 0.289 -1.802", "O 0.791 2.642 -1.440", "H -1.215 -2.361 0.056", "H 0.406 -2.042 -0.615", "H -1.047 -1.712 -1.604", "H -3.172 -0.555 0.888", "H -2.872 0.221 -1.366", "H -2.379 1.740 0.433", "H 2.133 0.019 -0.853", "H 2.183 -1.222 0.953", "H 1.320 1.856 -1.704", "H 1.796 -0.377 -2.321", "H 0.624 2.470 -0.495", "H -0.171 0.283 -0.712"], "saddle 3": ["C -1.848 -0.136 1.191", "N -0.409 -0.366 1.103", "Si 0.378 -1.618 1.982", "Si 0.191 -0.896 -1.972", "F -1.338 -1.614 -2.052", "F 0.556 -1.225 -3.532", "F 0.704 -2.195 -1.100", "F 1.688 -0.168 -1.665", "O -0.515 0.624 -1.843", "O 0.120 2.792 -0.301", "O 2.489 1.505 0.455", "H -2.158 0.379 2.120", "H -2.385 -1.097 1.149", "H -2.195 0.470 0.339", "H 1.817 -1.615 1.631", "H -0.251 -2.921 1.649", "H 0.280 -1.481 3.469", "H 1.710 2.081 0.286", "H -1.482 0.598 -1.889", "H 0.263 3.547 -0.890", "H 0.121 0.495 0.981", "H 2.369 0.804 -0.212", "H -0.104 2.037 -0.899"], "the products' complex": ["C -1.119 -2.360 0.840", "N -0.457 -1.935 -0.404", "Si 1.262 -2.175 -0.580", "Si -0.603 1.759 -1.569", "F -0.769 3.143 -0.580", "F -1.888 2.284 -2.443", "F 0.878 2.300 -2.021", "F -0.437 0.453 -2.638", "O 0.925 3.675 1.582", "O -0.789 0.780 -0.254", "O 0.586 0.934 2.118", "H -2.146 -1.964 0.876", "H -1.165 -3.458 0.951", "H -0.575 -1.952 1.706", "H 1.685 -3.589 -0.378", "H 1.945 -1.345 0.443", "H 1.643 -1.742 -1.944", "H 0.927 2.744 1.897", "H 1.362 0.374 1.964", "H -0.692 -0.208 -0.414", "H 0.348 3.627 0.796", "H 0.075 0.879 1.274", "H -0.994 -2.224 -1.224"]}, "run_times": ["search by a learned potential (OrbMol-v2) plus a model of solvation, 3 runs (10 to 23 atoms): 49 to 1,275 s each on 16 vCPUs (AMD EPYC, Intel Xeon).", "convergence of saddles, with the descents to their ends, by B3LYP-D4 in C-PCM water, in PySCF, 13 runs (23 atoms): 217 to 973 s each on 8 vCPUs (AMD EPYC, Intel Xeon).", "relaxation of the lowest candidates by B3LYP-D4 in C-PCM water, in PySCF, 6 runs (23 atoms): 208 to 461 s each on 8 vCPUs (AMD EPYC, Intel Xeon).", "vibrations by B3LYP-D4 in C-PCM water, in PySCF, 11 runs (13 to 23 atoms): 160 to 697 s each on 16 vCPUs (AMD EPYC, Intel Xeon).", "def2-TZVPD single points in PySCF, in four functionals in SMD water, and in ωB97M-V also in C-PCM and a vacuum, 20 runs (2 to 23 atoms): 11 to 1,018 s each on 4 vCPUs (AMD EPYC, Intel Xeon).", "relaxation of the lowest candidates by B3LYP-D4 in C-PCM water, in PySCF, 5 runs (2 to 13 atoms): 12 to 237 s each on 4 vCPUs (AMD EPYC, Intel Xeon).", "vibrations by B3LYP-D4 in C-PCM water, in PySCF, 4 runs (2 to 10 atoms): 7 to 92 s each on 4 vCPUs (AMD EPYC, Intel Xeon).", "search by a learned potential (OrbMol-v2) plus a model of solvation, 3 runs (2 to 10 atoms): 11 to 29 s each on 4 vCPUs (AMD EPYC, Intel Xeon)."]}